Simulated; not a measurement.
{"formula": "CsBeP", "space_group": "P4/nmm", "property": "electric field gradients and quadrupole couplings", "method": {"name": "r²SCAN+rVV10", "program": "dft", "known_error": "In our tests on 74 crystals, 83 quadrupole couplings of various elements lay typically 10% from the measured ones, and within 25% four times in five, though small ones can be far off."}, "notes": ["The gradients are for atoms at rest. Vzz is the tensor's principal value of largest size. A coupling is the size of eQVzz/h, for the isotope's tabulated quadrupole moment Q (Stone, IAEA, INDC(NDS)-0833, 2021)."], "caution": "Some of these results are doubtful; see the notes after them.", "values": {"sites": {"Cs": {"Vzz_1e21_V_per_m2": -1.05, "asymmetry": 0.0, "isotope": "133Cs", "quadrupole_coupling_size_MHz": 0.087, "highest_NQR_line_MHz": 0.019}, "Be": {"Vzz_1e21_V_per_m2": 0.01}, "P": {"Vzz_1e21_V_per_m2": -2.25, "asymmetry": 0.0}}}, "structure": {"origin_choice": 2, "cell": {"a": 3.824, "c": 12.434}, "sites": [["Cs", "2c", 0.25, 0.25, 0.2602], ["Be", "2a", 0.75, 0.25, 0], ["P", "2c", 0.25, 0.25, 0.9022]], "relaxed_in": "r²SCAN+rVV10", "starting_structure": "a calculated one, made by putting other elements into a structure from the Materials Project or the Crystallography Open Database and relaxing it with the learned potential PET-OMat"}, "ground_state": {"method": "r²SCAN+rVV10", "program": "dft", "energy_above_hull_meV_per_atom": 157, "magnetic_order": "none"}, "notes_on_the_results": {"notes": ["At Cs and P, a coarser mesh of k-points may change the gradient by up to a quarter, or by 0.04 × 10²¹ V/m² where it is small.", "At Be the asymmetry comes out as 0.00, with Vzz along c, and 9Be's coupling and highest NQR line as 0.0092 and 0.0046 MHz. Only Vzz is given as a value, and it shows only that the gradient is near zero, since in a metal so small a one may be mostly the k-mesh's noise.", "The remaining notes are on the crystal's structure and ground state.", "The crystal lies 157 meV per atom above another structure of this formula, one from OQMD in space group C2/m."]}, "run_times": {"this_property": ["r²SCAN+rVV10 single point with electric field gradients (6 atoms, 2,250 k-points): 13 s on 16 vCPUs (Intel Xeon).", "r²SCAN+rVV10 single point with electric field gradients (6 atoms, 1,014 k-points): 20 s on 4 vCPUs (Intel Xeon).", "Together these used 4.8 vCPU-minutes."]}}